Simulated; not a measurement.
{"formula": "GdScO3", "space_group": "P6_3/mmc", "property": "refractive index and optical absorption", "method": {"name": "r²SCAN by independent particles, moved to HSE06's gap, without excitons, local fields, phonons or spin–orbit coupling", "program": "dft", "known_error": "We have no test on magnets, and in our tests on 54 other crystals with direct gaps over 1.2 eV, it missed the refractive index measured below the gap by 3% on average."}, "notes": ["In a magnet one shift for all transitions is crude, and those within an ion's own shell, which colour many such crystals, are missing. r²SCAN misplaces the f levels of Gd, so the transitions from or to them are unreliable.", "The remaining notes are on the crystal's structure and ground state.", "The gap in r²SCAN is typically 20 to 30% too narrow, by our tests.", "r²SCAN can choose the wrong magnetic order, or give one to a crystal that really has none."], "values": {"refractive_index_at_long_wavelengths": 1.96, "electronic_permittivity": 3.83, "refractive_index_at_589_nm": 1.99, "birefringence_at_long_wavelengths": 0.002, "birefringence_at_589_nm": 0.0, "abbe_number": 42, "onset_of_direct_absorption_at_1_per_μm_eV": 5.82, "onset_above_band_gap_eV": 1.01, "onset_of_direct_absorption_at_10_per_μm_eV": 6.39, "direct_absorption_at_589_nm_per_μm": 0, "efficiency_of_an_ideal_solar_cell_0.5_μm_thick_by_direct_absorption_percent": 0.0}, "measured": ["Measured on GdScO3 (Pnma): refractive index 2.17 (film, ellipsometry at 400 nm)."], "structure": {"cell": {"a": 3.611, "c": 12.298}, "sites": [["Gd", "2a", 0, 0, 0], ["Sc", "2c", "1/3", "2/3", 0.25], ["O", "2b", 0, 0, 0.25], ["O", "4f", "1/3", "2/3", 0.0836]], "relaxed_in": "r²SCAN", "starting_structure": "a calculated one from the Alexandria database"}, "ground_state": {"method": "r²SCAN", "program": "dft", "energy_above_hull_meV_per_atom": 42, "magnetic_order": "antiferromagnetic"}, "notes_on_the_results": {"notes": ["Every transition is moved up by 1.27 eV, which makes the least direct gap 4.81 eV, as in HSE06. That is also its band gap.", "The transition across r²SCAN's least direct gap is forbidden or nearly so: its Kane energy 2|p|²/m is under 0.01 eV. The first transition at that point whose mean Kane energy is 1 eV or more lies 2.47 eV higher.", "Direct absorption that is under 1 per μm, but can still matter in a thick piece, begins at the least direct gap of 4.81 eV.", "Some polarisation reaches 1 per μm at 5.71 eV, and at 5.85 eV all of them do, a spread of 0.14 eV. By axis, it is first reached at 5.84 eV across c and 5.71 eV along c.", "Up to 12 eV, the mean ε₂, smoothed, has peaks of 6.5 at 7.5 eV, 5.7 at 9.0 eV and 5.1 at 10.7 eV.", "The onsets share the error of HSE06's gap. In our tests on crystals other than halides to which it gave 4 to 6 eV, HSE06 missed 14 measured band gaps by 0.4 eV on average, nearly always too narrow, and 28 edges of absorption by as much, either way.", "The remaining notes are on the crystal's structure and ground state.", "The crystal lies 42 meV per atom above another structure of this formula, a measured one (COD 1539552) in space group Pnma."]}, "run_times": {"this_property": ["HSE06 single point with band energies (20 atoms, 30 k-points, bands at 8 k-points, spin-polarised): 52 s on 16 vCPUs (AMD EPYC).", "r²SCAN single point with independent-particle optics, 2 runs (20 atoms, 150 k-points, spin-polarised): 38 s (1 k-point for the optics, 103 empty bands) and 14 min (128 empty bands) on 16 vCPUs (AMD EPYC).", "Together these used 4.1 vCPU-hours."]}}